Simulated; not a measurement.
{"formula": "Zr2Ru6B", "space_group": "Fm-3m", "property": "orbital make-up of the electronic states", "method": {"name": "r²SCAN, with Löwdin's projections of the states", "program": "our DFT code", "known_error": "In our tests on 61 crystals, our DFT code and VASP agreed within 0.05 eV on a centre and 1 point on a share nine times in ten, but another choice of orbitals often changes a share by 10 to 60% of itself, and typically moves a centre by 0.1 eV, or by 0.3 for an early metal's d and 0.7 for a metal's p."}, "notes": ["Our DFT code projects the states on free atoms' orbitals, made orthogonal by Löwdin's method, and our own script averages over energy, so counts and shares are approximate.", "A shell's centre is the mean energy of the middle 80% of its filled states, over all its element's atoms, and its marks are the means around their 10% and 90% points. Its count includes its share of the bonds, so a formally empty shell has one too.", "Energies are from the Fermi level, and states are counted down to −12 eV, or −17 for Zr 4d and B 2p. A shell may have gaps between its marks, so its centre is a mean and needn't be a level. Weight in a distant band can pull a mark far out, and the centre too.", "Densities of states are of both spins, and are converged to about 5%, except beside narrow peaks and in dips. Those at the Fermi level are averaged over about 0.1 eV, so beside a steep edge they take in its tail.", "The rest of the states lies in shells that aren't named, such as most elements' outer s, or in no orbital, as between the atoms. Most metals' empty p shells aren't projected on, so their neighbours' counts and shares take in part of that weight."], "values": {"filled_shells": {"Zr 4d": {"electrons_per_atom": 2.9, "centre_eV": -2.35, "lower_mark_eV": -4.5, "upper_mark_eV": -0.4}, "Ru 4d": {"electrons_per_atom": 7.2, "centre_eV": -2.35, "lower_mark_eV": -4.6, "upper_mark_eV": -0.5}, "B 2p": {"electrons_per_atom": 2.4, "centre_eV": -4.25, "lower_mark_eV": -5.7, "upper_mark_eV": -1.3}}, "states_at_the_fermi_level_per_eV_per_atom": 0.98, "mean_states_per_eV_per_atom_in_ranges_from_the_fermi_level": {"−1.5 to 0 eV": 1.35, "−0.3 to 0 eV": 1.33, "0 to 0.3 eV": 0.71, "0 to 1.5 eV": 0.51}, "shares_at_the_fermi_level_percent": {"Ru 4d": 73, "Zr 4d": 13, "B 2p": 3, "the rest": 11}, "states_at_the_fermi_level_per_eV_per_atom_of_its_element": {"Zr 4d": 0.58, "Ru 4d": 1.07, "B 2p": 0.26}}, "structure": {"cell": {"a": 8.024}, "sites": [["Zr", "8c", 0.25, 0.25, 0.25], ["Ru", "24e", 0.2615, 0, 0], ["B", "4a", 0, 0, 0]], "relaxed_in": "r²SCAN", "starting_structure": "a calculated one from the Alexandria database"}, "ground_state": {"method": "r²SCAN", "program": "our DFT code", "energy_above_hull_meV_per_atom": 66, "magnetic_order": "none"}, "notes_on_the_results": {"notes": ["Within 1.5 eV of the Fermi level the density of states, per eV and atom and averaged over about 0.1 eV, is highest (1.54) at −1.25 eV. Within 1.5 eV of the Fermi level it is lowest (0.36) at +1.00 eV."]}, "run_times": {"this_property": ["Our DFT code, r²SCAN single point with density of states (9 atoms, 8×8×8 k-mesh, 14×14×14 k-mesh for the density of states): 24 s on 4 vCPUs (AMD EPYC)."]}}